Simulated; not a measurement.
{"formula": "Rb2HgNp3O12", "space_group": "C2/m", "property": "refractive index and optical absorption", "method": {"name": "r²SCAN by independent particles, moved to HSE06's gap, without excitons, local fields, phonons or spin–orbit coupling", "program": "dft", "known_error": "We have no test on magnets, and in our tests on 54 other crystals with direct gaps over 1.2 eV, it missed the refractive index measured below the gap by 3% on average."}, "notes": ["Spin–orbit coupling, which is left out, splits a partly filled f shell, and may change the gap and this spectrum markedly.", "The onsets share the error of HSE06's gap. We have no test on such magnets, and in our tests on four magnetic dioxides of actinides HSE06 missed the measured gap by 0.3 eV on average.", "Coordinates of k are in the reciprocal axes of the conventional cell.", "The remaining notes are on the crystal's structure and ground state.", "A partly filled 5f shell has several states in r²SCAN, and a calculation can end in one that is up to 0.1 eV per atom above the lowest, with another gap and another ranking of the magnetic orders. An order of the 5f electrons can distort a crystal far more here than it really does: in our tests it strained a cubic one by 3.5%.", "The ground state's moments on neptunium are the spins alone, without the orbital moments that spin–orbit coupling brings. The real moments on neptunium, and their order, may be quite different, or they may vanish.", "r²SCAN puts the filled 5f levels of neptunium too high and the empty ones too low, so the real gap may be much wider than r²SCAN's, as it was by 1.5 to 2 eV in our tests of three dioxides.", "With spin–orbit coupling a gap in r²SCAN is usually too narrow, so it needn't be nearer the real one than the gap without.", "r²SCAN can choose the wrong magnetic order, or give one to a crystal that really has none."], "caution": "Some of these results are doubtful; see the notes after them.", "structure": {"cell": {"a": 12.923, "b": 7.907, "c": 7.336, "beta": 120.52}, "sites": [["Rb", "4i", 0.358, 0, 0.5905], ["Hg", "2a", 0, 0, 0], ["Np", "2c", 0, 0, 0.5], ["Np", "4e", 0.25, 0.25, 0], ["O", "4i", 0.0755, 0, 0.3162], ["O", "4i", 0.2485, 0, 0.1035], ["O", "8j", 0.121, 0.188, 0.6802], ["O", "8j", 0.1315, 0.3063, 0.0502]], "relaxed_in": "r²SCAN", "starting_structure": "a calculated one from the Alexandria database"}, "values": {"refractive_index_at_long_wavelengths": 2.05, "electronic_permittivity": 4.18, "refractive_index_at_589_nm": 2.13, "refractive_index_at_589_nm_by_polarisation": {"at 12° from a": 2.05, "along b": 2.16, "at 42° from c": 2.19}, "birefringence_at_long_wavelengths": 0.092, "birefringence_at_589_nm": 0.142, "abbe_number": null, "onset_of_direct_absorption_at_1_per_μm_eV": 3.32, "onset_above_band_gap_eV": 0.62, "onset_of_direct_absorption_at_10_per_μm_eV": 3.8, "direct_absorption_at_589_nm_per_μm": 0, "efficiency_of_an_ideal_solar_cell_0.5_μm_thick_by_direct_absorption_percent": 2.2}, "ground_state": {"method": "r²SCAN", "program": "dft", "energy_above_hull_meV_per_atom": 32, "magnetic_order": "ferromagnetic", "kind_of_order_is_decided_in_this_method": false}, "notes_on_the_results": {"notes": ["Every transition is moved up by 1.92 eV, which makes the least direct gap 2.74 eV, as in HSE06. The band gap in HSE06 is 2.70 eV, and without a phonon or the flip of a spin nothing is absorbed between the two.", "The transition across r²SCAN's least direct gap, at the zone-boundary point k = (0, 0, 0.5), is forbidden or nearly so: its Kane energy 2|p|²/m is under 0.01 eV. No transition at that point up to 3.0 eV higher has a mean Kane energy of 1 eV.", "Direct absorption that is under 1 per μm, but can still matter in a thick piece, begins at the least direct gap of 2.74 eV.", "Some polarisation reaches 1 per μm at 2.76 eV, and each has done so by 3.47 eV. But they don't all reach it at once until 3.78 eV.", "Up to 10 eV, the mean ε₂, smoothed by 0.1 eV, has peaks of 3.9 at 4.1 eV, 3.3 at 5.4 eV, 3.9 at 7.0 eV and 3.1 at 9.0 eV.", "The mean index rises by 0.0768 from 656 to 486 nm, for an Abbe number of 14.8, which doesn't count, since the crystal absorbs at or near those wavelengths.", "Sunlight (AM1.5G) offers 4.0 mA/cm² above the band gap of 2.70 eV, of which a film 500 nm thick on a mirror, with no reflection at its front, absorbs 1.0. With only the radiative loss of a perfect absorber with that gap, a film's efficiency would be 2.2%. That is as uncertain as the absorption near the edge.", "The shift exceeds the gap that it corrects, so the strength of the absorption near the edge is uncertain. Where that absorption is strong, the index is uncertain too, even at long wavelengths. In a magnet one shift for all transitions is crude, and those within an ion's own shell, which colour many such crystals, are missing. With Np, spin–orbit coupling could lower the edge by anything from almost nothing to about 1.2 eV, and no value from this spectrum is corrected for that. If p, d or f levels of Hg and Np form a band edge, spin–orbit coupling mixes them, which can brighten a weak or forbidden transition, though not one that parity forbids, and can shrink the spread between polarisations. r²SCAN misplaces the f levels of Np, so the transitions from or to them are unreliable.", "The remaining notes are on the crystal's structure and ground state.", "The crystal's relaxation moved far from the starting structure.", "The crystal's relaxation began in space group R-3m with 18 atoms in the primitive cell, and didn't keep that symmetry.", "The magnetic order is undecided, since the lowest states are too close to rank with confidence."]}, "run_times": {"this_property": ["HSE06 single point with band energies, 2 runs (18 atoms, 3×3×3 k-mesh, bands at 5 k-points, spin-polarised): 2.9 to 6.6 min each on 16 vCPUs (Intel Xeon).", "PBEsol+U single point, 2 runs (18 atoms, 2×2×2 k-mesh, spin-polarised): 17 to 19 s each on 4 vCPUs (Intel Xeon).", "PBEsol+U search for the lowest filling of the orbitals (18 atoms, 2×2×2 k-mesh, spin-polarised, light settings): 2.7 min on 4 vCPUs (Intel Xeon).", "r²SCAN single point with independent-particle optics, 2 runs (18 atoms, 5×5×5 k-mesh, spin-polarised): 80 s (1 k-point for the optics, 61 empty bands) and 10 min (101 empty bands, k·p interpolation between the k-points) on 16 vCPUs (Intel Xeon).", "Together these used 5.9 vCPU-hours."]}}